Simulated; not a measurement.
{"conductor": "Cu (fcc)", "boundary": "Σ17 (410)[001] symmetric tilt boundary", "disorientation_deg": 28.1, "guest": "Ag", "series": ["The resistance that guests add to the Σ17 (410)[001] symmetric tilt boundary of Cu (fcc)", "The resistance that Ag adds to conductors' grain boundaries"], "method": "Landauer transmission at zero bias between two semi-infinite perfect crystals, from plane-wave PAW DFT in our DFT code, in r²SCAN, PBEsol and LAK (the meta-GGA of Lebeda, Aschebrock and Kümmel), all on one structure. The junction's potential comes from a slab of 111 atoms, with about 15 Å or more of each crystal, k-points that span 38 Å or more, a Gaussian smearing of 0.1 eV and no search for lower electronic states. Each crystal's potential comes from a bulk run of its own. The plane waves fade out smoothly around 450 eV in r²SCAN, 360 eV in PBEsol and 570 eV in LAK. The conductance per area, G, is averaged over the electrons' energies at 300 K, with the atoms at rest, and is summed over 1,779 inequivalent k-points in r²SCAN, which the program refined. With G₁ and G₂ the perfect crystals' ballistic conductances, the specific resistance is 1/G − (1/G₁ + 1/G₂)/2, a formula that takes the arriving electrons' directions to be randomised. 1 fΩ m² is 10⁻¹⁵ Ω m². Those sizes and methods are of the cell with 3.79 guests per nm². The clean boundary has the same cutoffs, in its own repeat.", "structure_found_by": "The clean boundary is flat, ordered and at 0 K. 1,750 trials on interatomic potentials, ranked by the learned potential PET-MAD, proposed its forms. r²SCAN relaxed the best in a periodic bicrystal, whose boundaries are about 12 Å apart, and this is the lowest that ended soundly, or the simplest that ties with it. It was then set between two perfect crystals at r²SCAN's lattice, which were held at the offset of that bicrystal's grains, and r²SCAN relaxed the 18 Å between them again, in a slab with about 7 Å or more of each. At 1.26 guests per nm², a learned potential proposed the guest's sites, r²SCAN relaxed 7 of them, and the lowest sound one was taken. Each denser cell starts from that site in a smaller repeat, with no new search, so it needn't be the lowest form at its coverage, and whether it would form wasn't calculated. Every cell was relaxed as a bicrystal with guests at one of its two boundaries, whose grains could part and slide, and then between perfect crystals as the clean one was. The guests are an ordered array, and not a random one. The dilute guest had no moment over 0.1 μB, so no cell has spin.", "tests": "On 15 ordered grain boundaries in 11 conductors, 25 Å of each crystal in the slab changed the resistance by at most 0.5%. Relaxing a region about 10 Å thicker around each of those boundaries changed its resistance by at most 2%. As a second code, SIESTA with TBtrans repeated 200 of our smaller ordered boundaries in PBEsol, on the same structures and by the same formula. Of those, 95 had a guest, and 183 were drawn at random. It gave no result on 2 more. Our DFT code's whole resistance differed from SIESTA's by a median 1.3%, and by at most 20%. In seven null tests, in which the guest was the host's own atom in a shaken supercell, the resistance came within 1.5% of the clean boundary's, and our margin for a real change is twice that. Without the refined run, what the guests add in the main method moved by a median 0.2% of the clean boundary's resistance, and by at most 3%, in 51 cells of 19 cases. A null test at copper's coherent twin was then 3.6% off, so without that run the margin is 7% at a boundary that reflects under a tenth.", "lab_check": "We found no usable measurement of what a known amount of an impurity adds to a boundary's resistance. On elemental metals' clean boundaries this method missed its lab check, as in earlier studies, since real polycrystals resisted up to several times as much.", "the_dilute_site": {"about": "In r²SCAN, PBEsol and RPBE, on r²SCAN's structures, scaled to each method's lattice, at a fixed length and at 0 K. A negative energy favours the boundary over the guest's lowest site in the bulk. In 20 tests, twice the area moved such an energy by about 0.04 eV on average (3 to 6% of the mean size), and by 0.2 eV at most. The lab check above isn't of these energies.", "sort": "in place of Cu", "distance_from_the_boundary's_plane_A": 0.0, "segregation_energy_eV": {"r²SCAN": -0.87, "PBEsol": -0.84, "RPBE": -0.73}}, "by_coverage": [{"guests_per_nm2": 1.26, "guests'_spacing_along_their_rows_and_between_those_A": [9.1, 8.7], "doubts": ["Some of these results are doubtful; see the notes after them."], "results": {"r²SCAN": {"specific_resistance_fOhm_m2": 0.138, "conductance_per_fOhm_m2": 0.9813, "perfect_crystal's_ballistic_conductance_per_fOhm_m2": 1.14, "percent_of_channels_reflected": 13.6, "program's_estimate_of_the_k_sum's_error_in_the_conductance_percent": 0.3}, "PBEsol": {"specific_resistance_fOhm_m2": 0.137, "conductance_per_fOhm_m2": 0.9852, "perfect_crystal's_ballistic_conductance_per_fOhm_m2": 1.14, "percent_of_channels_reflected": 13.5, "program's_estimate_of_the_k_sum's_error_in_the_conductance_percent": 0.4}, "LAK": {"specific_resistance_fOhm_m2": 0.143, "conductance_per_fOhm_m2": 0.9742, "perfect_crystal's_ballistic_conductance_per_fOhm_m2": 1.13, "percent_of_channels_reflected": 13.9, "program's_estimate_of_the_k_sum's_error_in_the_conductance_percent": 0.4}}, "clean_boundary's_specific_resistance_fOhm_m2": {"r²SCAN": 0.129, "PBEsol": 0.128, "LAK": 0.133}, "added_resistance_fOhm_m2": {"r²SCAN": 0.009, "PBEsol": 0.009, "LAK": 0.01}, "added_as_percent_of_the_clean": {"r²SCAN": 7, "PBEsol": 7, "LAK": 7}, "agreement": "All 3 methods with a value have it raise the resistance, by 7%.", "in_r²SCAN": {"guest's_neighbours_within_1.25_times_its_shortest_bonds_A": {"Cu": [2.65, 2.65, 2.7, 2.7, 2.7, 2.7, 2.9, 2.9, 2.93, 2.93, 2.93, 2.93, 2.96, 2.96]}, "widening_over_the_clean_boundary_A": 0.04, "grains'_slide_from_the_start_A": 0.0, "largest_change_in_a_distance_under_3.5_A_from_the_start_A": 0.02, "guest's_Bader_charge_e": -0.02}, "notes_on_the_results": {"doubts": ["In r²SCAN and PBEsol and LAK this cell or the clean one lacks the second, refined self-consistent run, so their difference is less sure."]}}, {"guests_per_nm2": 3.79, "guests'_spacing_along_their_rows_and_between_those_A": [3.6, 7.4], "doubts": ["Some of these results are doubtful; see the notes after them."], "results": {"r²SCAN": {"specific_resistance_fOhm_m2": 0.159, "conductance_per_fOhm_m2": 0.9614, "perfect_crystal's_ballistic_conductance_per_fOhm_m2": 1.14, "percent_of_channels_reflected": 15.3, "program's_estimate_of_the_k_sum's_error_in_the_conductance_percent": 0.3}, "PBEsol": {"specific_resistance_fOhm_m2": 0.157, "conductance_per_fOhm_m2": 0.9658, "perfect_crystal's_ballistic_conductance_per_fOhm_m2": 1.14, "percent_of_channels_reflected": 15.2, "program's_estimate_of_the_k_sum's_error_in_the_conductance_percent": 0.3}, "LAK": {"specific_resistance_fOhm_m2": 0.166, "conductance_per_fOhm_m2": 0.9528, "perfect_crystal's_ballistic_conductance_per_fOhm_m2": 1.13, "percent_of_channels_reflected": 15.8, "program's_estimate_of_the_k_sum's_error_in_the_conductance_percent": 0.4}}, "clean_boundary's_specific_resistance_fOhm_m2": {"r²SCAN": 0.129, "PBEsol": 0.128, "LAK": 0.133}, "added_resistance_fOhm_m2": {"r²SCAN": 0.03, "PBEsol": 0.029, "LAK": 0.033}, "added_as_percent_of_the_clean": {"r²SCAN": 24, "PBEsol": 23, "LAK": 25}, "agreement": "All 3 methods with a value have it raise the resistance, by 23% to 25%.", "in_r²SCAN": {"guest's_neighbours_within_1.25_times_its_shortest_bonds_A": {"Cu": [2.65, 2.65, 2.69, 2.69, 2.69, 2.69, 2.91, 2.91, 2.93, 2.94, 2.94, 2.94, 3.03, 3.03]}, "widening_over_the_clean_boundary_A": 0.11, "grains'_slide_from_the_start_A": 0.01, "largest_change_in_a_distance_under_3.5_A_from_the_start_A": 0.11, "guest's_Bader_charge_e": -0.03}, "notes_on_the_results": {"doubts": ["In r²SCAN and PBEsol and LAK this cell or the clean one lacks the second, refined self-consistent run, so their difference is less sure."]}}], "the_boundary": {"about": "In r²SCAN, for the clean boundary in the periodic bicrystal. A bond joins atoms within 3.05 Å. An atom is disturbed if its neighbours lie, as a root mean square, over a tenth of the shortest bond from their places in either grain.", "lattice_constants_A": [3.576, 3.576, 3.576], "energy_J_m2": 0.984, "excess_volume_A3_per_A2": 0.25, "repeat's_area_A2": 26.4, "the_boundary's_plane_is": "a mirror", "disturbed_atoms_per_nm2": 26.6, "net_bonds_missing_per_nm2": 11.4, "shortest_distances_A": {"bicrystal": {"Cu–Cu": 2.31}, "bulk": {"Cu–Cu": 2.53}}}, "structure_at_3.79_guests_per_nm2": {"guest's_place_among_the_atoms_between_counted_from_0": 21, "repeat_in_the_plane_A": [[3.5757, 0.0, 0.0], [-1.7878, 7.3714, 0.0]], "lower_crystal": {"fills_the_heights_below_A": 2.959, "vectors_A": [[-3.5757, 0.0, 0.0], [-1.7878, -7.3714, 0.0], [-1.7878, -1.7344, 0.4336]], "atoms_A": [["Cu", 0.003, 4.552, 5.777]]}, "atoms_between_A": [["Cu", 0.003, 0.215, 3.181], ["Cu", 0.003, 5.853, 3.611], ["Cu", 1.791, 4.122, 4.044], ["Cu", 0.003, 2.389, 4.474], ["Cu", 1.791, 0.651, 4.914], ["Cu", 1.791, 6.284, 5.355], ["Cu", 0.003, 4.553, 5.786], ["Cu", 1.791, 2.825, 6.211], ["Cu", 0.003, 1.095, 6.637], ["Cu", 0.003, 6.721, 7.084], ["Cu", 1.791, 4.971, 7.539], ["Cu", 0.003, 3.253, 7.965], ["Cu", 1.791, 1.548, 8.376], ["Cu", 1.79, 7.179, 8.778], ["Cu", 0.002, 5.38, 9.244], ["Cu", 1.79, 3.664, 9.785], ["Cu", 0.002, 2.019, 10.139], ["Cu", 1.79, 0.214, 10.475], ["Cu", 1.79, 5.844, 10.85], ["Cu", 1.79, 2.274, 12.045], ["Cu", 0.002, 0.563, 12.045], ["Ag", 0.002, 4.223, 12.045], ["Cu", 1.79, 5.844, 13.24], ["Cu", 1.79, 0.214, 13.614], ["Cu", 0.002, 2.02, 13.95], ["Cu", 1.79, 3.664, 14.305], ["Cu", 0.002, 5.38, 14.845], ["Cu", 1.79, 7.18, 15.311], ["Cu", 1.79, 1.549, 15.713], ["Cu", 0.002, 3.253, 16.123], ["Cu", 1.79, 4.972, 16.55], ["Cu", 0.002, 6.721, 17.005], ["Cu", 0.002, 1.096, 17.451], ["Cu", 1.79, 2.826, 17.877], ["Cu", 0.002, 4.553, 18.302], ["Cu", 1.79, 6.285, 18.733], ["Cu", 1.79, 0.652, 19.174], ["Cu", 0.002, 2.39, 19.614], ["Cu", 1.79, 4.122, 20.044], ["Cu", 0.002, 5.854, 20.477], ["Cu", 0.002, 0.216, 20.907]], "upper_crystal": {"fills_the_heights_above_A": 21.13, "vectors_A": [[3.5757, 0.0, 0.0], [1.7878, 7.3714, 0.0], [1.7878, 1.7344, 0.4336]], "atoms_A": [["Cu", 0.002, 4.553, 18.312]]}}, "run_times": ["r²SCAN relaxation between two leads, in our DFT code (73 atoms): 11 s on one H200.", "r²SCAN relaxation of a bicrystal and its third vector, in our DFT code (162 atoms): 13 s on one H100.", "r²SCAN relaxation of a bicrystal and its third vector, in our DFT code (162 atoms): 42 s on 32 vCPUs (AMD EPYC).", "r²SCAN relaxation between two leads, in our DFT code (219 atoms): 28 s on one H100.", "r²SCAN transmission in our DFT code, 3 runs (111 to 333 atoms): 91 to 684 s each on one H100.", "PBEsol transmission in our DFT code, 3 runs (111 to 333 atoms): 68 to 621 s each on one H100.", "LAK transmission in our DFT code, 3 runs (111 to 333 atoms): 75 to 765 s each on one H100.", "r²SCAN relaxation of a bicrystal and its third vector, in our DFT code, 2 runs (54 atoms): 29 to 129 s each on 16 vCPUs (Intel Xeon, Intel Xeon 6975P-C).", "r²SCAN relaxation between two leads, in our DFT code (73 atoms): 126 s on 32 vCPUs (Intel Xeon)."]}